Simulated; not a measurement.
{"material": "amorphous Sb₃₈Se₅₇S₅", "nominal_atomic_percent": {"S": 5.0, "Sb": 38.0, "Se": 57.0}, "how_its_cells_were_made": "A learned potential (a NEP) cooled 6 melts of about 100 atoms (starting temperature 1200 K) at 0.7 to 6.3 K/ps, under 0.3 GPa, and another, PET-MAD, annealed them. VASP, in r²SCAN+rVV10 without spin, then relaxed each glass's atoms and volume at 0 K. The melts were cooled under a load, which was chosen to bring six trial glasses near their measured densities. So fast a quench leaves more disorder than a real glass has, and the composition may really crystallise or unmix.", "cell": "Number 2 of 6. One cell's values scatter about the glass's.", "atoms_in_the_cell": {"S": 5, "Sb": 38, "Se": 57}, "structure": {"method": "A learned potential's quench, last relaxed in r²SCAN+rVV10 by our DFT code.", "cubic_cell_side_angstrom": 14.459, "positions_angstrom": {"S": [[4.42, 7.52, 6.68], [13.29, 13.8, 0.11], [11.47, 9.59, 0.29], [3.75, 11.15, 4.74], [14.4, 13.14, 8.09]], "Sb": [[2.52, 2.74, 7.02], [11.34, 13.41, 8.38], [12.2, 1.16, 13.21], [12.72, 4.28, 1.89], [8.22, 6.68, 12.39], [8.6, 0.1, 12.36], [12.66, 4.57, 7.8], [13.9, 8.34, 12.88], [8.92, 11.0, 2.61], [2.62, 6.46, 7.9], [4.51, 6.66, 3.8], [10.48, 7.26, 1.05], [4.48, 3.06, 1.83], [14.38, 10.71, 8.48], [7.12, 10.34, 12.7], [2.78, 5.98, 14.44], [6.54, 3.2, 11.8], [1.83, 14.23, 9.41], [11.19, 8.86, 9.82], [5.62, 0.5, 8.73], [0.68, 12.78, 13.13], [0.7, 5.4, 10.82], [9.09, 13.64, 5.25], [0.51, 0.5, 2.77], [3.19, 9.32, 12.18], [6.58, 14.26, 2.35], [1.58, 12.18, 5.32], [6.63, 2.85, 5.06], [3.49, 9.93, 2.63], [9.15, 2.31, 7.99], [9.92, 4.85, 4.59], [4.19, 9.8, 7.7], [4.48, 13.45, 12.07], [12.59, 1.56, 5.57], [12.94, 7.28, 4.72], [1.35, 2.44, 14.31], [7.56, 10.23, 8.96], [11.31, 11.81, 13.15]], "Se": [[13.09, 7.07, 7.37], [5.79, 8.83, 3.07], [0.66, 2.07, 8.68], [10.35, 7.43, 4.62], [0.63, 8.02, 10.55], [9.05, 8.11, 8.58], [11.51, 1.61, 8.7], [4.19, 3.34, 4.39], [1.5, 9.22, 14.22], [11.36, 13.95, 11.43], [7.55, 4.58, 13.73], [10.09, 4.46, 1.89], [12.42, 1.29, 2.97], [11.85, 10.43, 7.84], [9.35, 13.6, 2.55], [6.42, 13.89, 4.92], [7.5, 8.29, 14.3], [9.37, 11.04, 5.2], [12.67, 4.86, 10.38], [3.88, 1.26, 10.55], [3.88, 4.38, 9.02], [9.89, 10.63, 11.26], [3.65, 13.9, 7.39], [13.07, 4.63, 4.45], [10.02, 4.81, 7.74], [5.83, 3.54, 7.95], [0.63, 9.88, 6.11], [0.3, 12.32, 3.06], [2.59, 11.99, 10.63], [6.43, 10.46, 6.64], [9.87, 1.25, 14.35], [13.04, 6.91, 1.55], [4.74, 10.89, 13.74], [6.37, 12.9, 10.4], [8.87, 2.49, 10.87], [11.95, 13.44, 5.75], [8.28, 12.18, 14.12], [10.74, 6.47, 13.02], [3.61, 0.15, 2.48], [0.85, 1.04, 5.31], [3.23, 3.75, 13.09], [7.38, 5.35, 4.73], [4.15, 6.93, 12.38], [13.51, 11.09, 11.78], [9.71, 1.89, 5.16], [6.29, 1.13, 13.4], [2.17, 7.74, 3.21], [8.74, 13.48, 7.9], [5.47, 8.91, 9.86], [2.9, 0.22, 0.23], [5.15, 5.64, 1.42], [11.46, 10.58, 2.27], [1.49, 4.98, 6.13], [0.03, 5.62, 13.28], [0.55, 0.47, 11.67], [7.21, 2.34, 2.45], [1.68, 3.7, 2.07]]}}, "density": {"method": "The volume that VASP's r²SCAN+rVV10 gave after the learned potential's quench.", "known_error": "It was about 4% under the measured density in 32 chalcogenide glasses and films.", "g_per_cm3": 5.1}, "thermal_conductivity": {"method": "Calculated by the harmonic theory of Allen and Feldman, in r²SCAN+rVV10 without spin, by our plane-wave PAW DFT code. That relaxed the cell's atoms again at its volume, to 0.003 eV/Å, and found its force constants by perturbation theory, at 300 eV and Γ. They were interpolated to 4×4×4 wavevectors. The long-ranged forces of the Born charges are left out in this cell, where the filled and empty levels at that k-point, which may be a defect's, lie within 0.5 eV, and the levels there are smeared by 0.05 eV. A mode's diffusivity sums its couplings to the others by the heat flux, and we gave that sum's delta function a Gaussian's standard deviation of 0.35 meV, which is four spacings of the lower half of the modes. The modes have Bose–Einstein statistics, and the structure is frozen at every temperature. Anharmonicity, the long free paths of sound waves, any electrons' heat and a film's interfaces are left out.", "known_error": "It usually reads low, and it failed its check on changes. For about 35 chalcogenide glasses and films at room temperature, it gave a median of about 0.75 of the measured value, and 0.6 to 1.15 for eight in ten. Most bulk selenides read about 0.7, as did Ge₂Sb₂Te₅, the best-measured film, while one laboratory's films and two Te-rich glasses mostly read high. It followed the changes among bulk Ge–Ga–Se glasses, but among like tellurides it did worse than assuming none. Other temperatures are unchecked, and many such glasses soften or crystallise below 600 K.", "cautions": ["Some of these results are doubtful; see the notes after them."], "at_300_k_w_per_m_k": 0.171, "along_x_y_and_z_at_300_k_w_per_m_k": [0.191, 0.171, 0.152], "by_temperature_w_per_m_k": {"100 K": 0.154, "150 K": 0.164, "200 K": 0.168, "250 K": 0.17, "300 K": 0.171, "400 K": 0.172, "500 K": 0.173, "600 K": 0.173}, "notes_on_the_results": {"cautions": ["In this cell, some interpolated modes away from Γ are imaginary, and are left out."]}}, "notes_on_the_results": {"remarks": ["3 of the 6 melts showed Bragg peaks at first, and ended amorphous only when cooled again, faster."]}, "run_times": ["r²SCAN+rVV10 relaxation, perturbation theory and Allen–Feldman sums in our DFT code (100 atoms): 1,200 s on 16 vCPUs (AMD EPYC)."]}